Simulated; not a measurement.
{"formula": "CsMg3ZnAs3", "space_group": "Pmm2", "property": "Bader charges", "method": {"name": "r²SCAN+rVV10, with Bader's analysis of the density", "program": "our DFT code", "known_error": "In our tests on over 100 crystals, our DFT code's and VASP's mean charges of an element differed by 0.01 e in the median, and by about 0.3 e at most, in perchlorates, where our DFT code's match a calculation with all the electrons."}, "notes": ["Sites are numbered by element in the order of the structure's list, and are given only where an element's atoms differ by 0.05 e or more.", "A Bader charge is not an oxidation state: in a salt it's usually smaller, and in an alloy it also counts how the atoms share the space.", "Our own script averages the atoms' charges, and gives any maximum of the density on a bond between two like atoms of a non-metal or metalloid to those atoms.", "The remaining notes are on the crystal's structure and ground state.", "The gap in r²SCAN+rVV10 is typically 20 to 30% too narrow, by our tests."], "structure": {"cell": {"a": 4.307, "b": 4.444, "c": 10.658}, "sites": [["Cs", "1a", 0, 0, 0], ["Mg", "1b", 0, 0.5, 0.3499], ["Mg", "1c", 0.5, 0, 0.341], ["Mg", "1c", 0.5, 0, 0.6544], ["Zn", "1b", 0, 0.5, 0.6621], ["As", "1a", 0, 0, 0.5022], ["As", "1d", 0.5, 0.5, 0.2159], ["As", "1d", 0.5, 0.5, 0.7822]], "relaxed_in": "r²SCAN+rVV10", "starting_structure": "a calculated one from the Open Quantum Materials Database"}, "values": {"mean_charges_e": {"Cs": 0.77, "Mg": 1.59, "Zn": 0.41, "As": -1.99}, "charges_of_unlike_sites_e": {"As1": -2.19, "As2": -2.26, "As3": -1.51}, "mean_basin_volumes_Å3": {"Cs": 38.5, "Mg": 6.7, "Zn": 17.8, "As": 42.5}}, "ground_state": {"method": "r²SCAN+rVV10", "program": "our DFT code", "energy_above_hull_meV_per_atom": 6, "magnetic_order": "none"}, "run_times": {"this_property": ["Our DFT code, r²SCAN+rVV10 single point with Bader charges (8 atoms, 196 k-points): 40 s on 4 vCPUs (Intel Xeon)."]}}